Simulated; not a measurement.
{"formula": "Mg2TcN3", "space_group": "P-1", "property": "relaxed structure and formation energy", "method": {"name": "r²SCAN", "program": "dft", "known_error": "On compounds other than oxides and halides in our tests, it missed measured formation enthalpies by 0.06 eV per atom and volumes by 1.6% on average. Its competing phases and elements may have used any of our builds. Put on one zero, their energies agreed within 0.13 meV per atom in nine of ten, but about one magnetic run in fifty ended in another state."}, "notes": ["A learned potential took the relaxation's first steps, and DFT finished it. No distortion of lower symmetry was looked for, except any that an order of spins or orbitals brings, so the crystal may be unstable against one.", "The hull is built from a list of measured and predicted phases of these elements, in the same method. Most of those were relaxed by a learned potential and then loosely by DFT, which in a few left the potential's cell as it was.", "In our tests the cohesive energies of 22 transition metals missed by 0.4 eV per atom on average, and a compound carries its elements' errors in proportion.", "The density takes Tc's mass number as 98.", "A label such as Mg1 counts that element's sites, in the structure's order.", "The formation energy is relative to hcp Mg, hcp Tc and N₂ molecules.", "Technetium has no stable isotope, so this crystal is radioactive.", "Its gap is called direct or indirect in the zone of the magnetic cell, which is twice as large as the crystal's primitive cell and folds its bands.", "r²SCAN can choose the wrong magnetic order, or give one to a crystal that really has none."], "caution": "Some of these results are doubtful; see the notes after them.", "values": {"formation_energy_eV_per_atom": -0.711, "energy_above_hull_meV_per_atom": 0, "cohesive_energy_eV_per_atom": 4.72, "band_gap_eV": 0.86, "gap_is_direct": false, "least_direct_gap_eV": 1.01, "density_g_per_cm3": 4.49, "volume_Å3_per_atom": 11.62, "magnetic_order": "antiferromagnetic", "kind_of_order_is_decided_in_this_method": true, "net_moment_μB_per_formula_unit": 0.0, "dimensions_of_bonding": 3, "is_polar": false, "nearest_neighbours_Å": {"Tc–N": 1.89, "Mg–N": 2.09}, "neighbours": {"Mg1": "5 N at 2.09 to 2.26 Å [MgN₅ trigonal bipyramid]", "Mg2": "5 N at 2.11 to 2.16 Å [MgN₅ trigonal bipyramid]", "Tc": "5 N at 1.89 to 2.25 Å, 2 Tc at 2.55 and 3.16 Å and 4 Mg at 2.98 to 3.07 Å [TcN₅ trigonal bipyramid]", "N1": "2 Tc at 1.91 and 2.25 Å and 3 Mg (1 at 2.09, 1 at 2.12 and 1 at 2.26 Å)", "N2": "1 Tc at 1.89 Å and 4 Mg (1 at 2.12, 1 at 2.13 and 2 at 2.16 Å)", "N3": "2 Tc at 1.91 and 2.08 Å and 3 Mg (1 at 2.09, 1 at 2.11 and 1 at 2.13 Å)"}, "shortest_distances_of_other_pairs_Å": {"Mg–Mg": 2.84}, "lowest_mixture_of_other_formulas": [{"formula": "Mg3TcN4", "space_group": "Pmn2_1", "share_of_atoms": 0.889, "formation_energy_eV_per_atom": -0.723, "structure_is_from": "OQMD"}, {"formula": "Tc2N", "space_group": "P6_3/mmc", "share_of_atoms": 0.083, "formation_energy_eV_per_atom": -0.209, "structure_is_from": "the Materials Project"}, {"formula": "N2", "space_group": "Pa-3", "share_of_atoms": 0.028, "formation_energy_eV_per_atom": -0.016, "structure_is_from": "the Materials Project"}], "energy_above_that_mixture_meV_per_atom": -51}, "structure": {"cell": {"a": 5.396, "b": 5.65, "c": 5.703, "alpha": 65.82, "beta": 65.41, "gamma": 67.57}, "sites": [["Mg", "2i", 0.0769, 0.4278, 0.2516], ["Mg", "2i", 0.4159, 0.7458, 0.587], ["Tc", "2i", 0.275, 0.9271, 0.0772], ["N", "2i", 0.0534, 0.7784, 0.9273], ["N", "2i", 0.258, 0.6163, 0.3807], ["N", "2i", 0.4206, 0.091, 0.2476]], "relaxed_in": "r²SCAN", "before_relaxation": {"source": "a guess, made by putting other elements into another crystal's structure, and relaxing or resizing it with learned potentials", "space_group": "P-1", "cell": {"a": 5.427, "b": 5.606, "c": 5.683, "alpha": 65.57, "beta": 65.98, "gamma": 67.78}, "sites": [["Mg", "2i", 0.0776, 0.4253, 0.2516], ["Mg", "2i", 0.4159, 0.7465, 0.5874], ["Tc", "2i", 0.2719, 0.9256, 0.0806], ["N", "2i", 0.0592, 0.7798, 0.9247], ["N", "2i", 0.2566, 0.6107, 0.387], ["N", "2i", 0.4215, 0.0924, 0.2454]]}}, "notes_on_the_results": {"notes": ["Through its 5 N, each Mg shares edges with 4 Mg and 2 Tc, and corners with 4 Mg (Mg–N–Mg 108 to 169°) and 4 Tc. Through its 5 N, Tc shares edges with 4 Mg and 2 Tc, and corners with 8 Mg.", "Another structure of this formula, one built by analogy in space group Cmc2_1, lies 103 meV per atom above the crystal.", "The relaxed crystal is itself among the listed phases, one built by analogy with a form of Mg₂NbN₃.", "Without a U, the gap in r²SCAN of a compound with moments on an open d shell can be several times too narrow."]}, "run_times": {"relaxation_and_ground_state": ["The learned potential PET-MAD, first guess at the structure, which DFT may not use (12 atoms): 17 s on 4 vCPUs (AMD EPYC).", "r²SCAN single point, 7 runs (12 atoms): from 5 s (96 k-points, light settings) to 28 s (80 k-points, spin-polarised) on 4 vCPUs, summing to 94 s.", "r²SCAN single point, 22 runs: from 4 s (12 atoms, 100 k-points, spin-polarised, light settings) to 19 s (12 atoms, 384 k-points) on 16 vCPUs, summing to 3.6 min.", "r²SCAN relaxation, 7 runs (7 steps): from 15 s (24 atoms, 75 k-points, spin-polarised) to 30 s (24 atoms, 72 k-points, spin-polarised) on 16 vCPUs, summing to 2.4 min.", "r²SCAN single point with band energies, 3 runs (24 atoms, 168 k-points, spin-polarised): from 22 s (bands at 30 k-points) to 60 s (bands at 74 k-points) on 16 vCPUs, summing to 1.9 min.", "Together these used 2.2 vCPU-hours."]}}